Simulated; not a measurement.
{"formula": "AgMgPdF6", "space_group": "C2/c", "property": "altermagnetism and spin splitting", "method": {"name": "r²SCAN", "program": "dft", "known_error": "Its classing of a given order agreed with a second analysis for all 137 antiferromagnets in our tests, so it is as sure as the calculated order and structure."}, "notes": ["These values belong to the calculated collinear order, which may well not be the real one, and another order would have others.", "In the calculated order, spins are opposed in all of the Pd–Pd pairs at 5.30 Å and in none at 5.43 Å. The real crystal's pattern can be another.", "The remaining notes are on the crystal's structure and ground state.", "r²SCAN can choose the wrong magnetic order, or give one to a crystal that really has none."], "caution": "The crystal's structure or ground state is in some doubt; see the notes after the results.", "structure": {"cell": {"a": 5.425, "b": 9.109, "c": 10.11, "beta": 90.41}, "sites": [["Ag", "4a", 0, 0, 0], ["Mg", "4e", 0, 0.3249, 0.25], ["Pd", "4e", 0, 0.661, 0.25], ["F", "8f", 0.1401, 0.4961, 0.1468], ["F", "8f", 0.1574, 0.18, 0.1367], ["F", "8f", 0.1766, 0.1846, 0.6481]], "relaxed_in": "r²SCAN", "starting_structure": "a calculated one from the Alexandria database"}, "values": {"is_altermagnet": false, "largest_spin_moment_within_a_sphere_μB": 0.65}, "ground_state": {"method": "r²SCAN", "program": "dft", "energy_above_hull_meV_per_atom": 66, "magnetic_order": "antiferromagnetic", "kind_of_order_is_decided_in_this_method": false}, "notes_on_the_results": {"notes": ["It isn't an altermagnet, since a translation takes one spin's atoms to the other's, which makes the two spins' bands the same at every k-point. None of the orders that were searched is one.", "The remaining notes are on the crystal's structure and ground state.", "The crystal's relaxation began in space group P-31c with 18 atoms in the primitive cell, and didn't keep that symmetry.", "The magnetic order is undecided, since the states that were compared may fill their orbitals differently.", "Against the structure on which the magnetic orders were first compared, the lowest one's relaxation strains the crystal by up to 2.9% and shifts atoms by up to 0.13 Å.", "Without a U, the gap in r²SCAN of a compound with moments on an open d shell can be several times too narrow."]}}